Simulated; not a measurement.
{"formula": "C10H12O2", "space_group": "P-1", "property": "Bader charges", "method": {"name": "r²SCAN+rVV10, with Bader's analysis of an all-electron density by linearised augmented plane waves (LAPW), on the structure that was relaxed by PAW", "program": "dft", "known_error": "We give no figure for the error by LAPW, which is used since the crystal has a C–C bond under 1.3 Å. How the electrons of a short C–C bond, triple or double, are divided between its two carbons is sensitive to the method and the basis, so those carbons' own charges are less sure than an element's mean."}, "notes": ["Sites are numbered by element in the order of the structure's list, and are given only where an element's atoms differ by 0.05 e or more.", "A Bader charge is not an oxidation state: in a salt it's usually smaller, and in an alloy it also counts how the atoms share the space.", "Our own script averages the atoms' charges, and gives any maximum of the density on a bond between two like atoms of a non-metal or metalloid to those atoms.", "The remaining notes are on the crystal's structure and ground state.", "In a crystal of molecules, the gap in r²SCAN+rVV10 was typically 35 to 45% narrower than by G₀W₀ in our tests."], "structure": {"cell": {"a": 6.071, "b": 9.806, "c": 11.35, "alpha": 102.63, "beta": 92.68, "gamma": 93.86}, "sites": [["C", "2i", 0.0316, 0.4872, 0.129], ["C", "2i", 0.1577, 0.4024, 0.0266], ["C", "2i", 0.1689, 0.6142, 0.1901], ["C", "2i", 0.1684, 0.0672, 0.7777], ["C", "2i", 0.1892, 0.477, 0.9237], ["C", "2i", 0.2726, 0.9914, 0.8252], ["C", "2i", 0.2862, 0.4594, 0.5421], ["C", "2i", 0.2895, 0.7153, 0.2395], ["C", "2i", 0.297, 0.0969, 0.4906], ["C", "2i", 0.3117, 0.9042, 0.0124], ["C", "2i", 0.3411, 0.608, 0.5261], ["C", "2i", 0.3517, 0.2116, 0.4747], ["C", "2i", 0.3543, 0.0464, 0.0988], ["C", "2i", 0.3997, 0.9028, 0.8875], ["C", "2i", 0.4083, 0.3524, 0.4551], ["H", "2i", 0.0604, 0.3024, 0.9929], ["H", "2i", 0.0747, 0.134, 0.7359], ["H", "2i", 0.1111, 0.3896, 0.2617], ["H", "2i", 0.1088, 0.4306, 0.5271], ["H", "2i", 0.1344, 0.8734, 1.002], ["H", "2i", 0.237, 0.7148, 0.8116], ["H", "2i", 0.276, 0.4134, 0.8517], ["H", "2i", 0.2553, 0.6828, 0.5905], ["H", "2i", 0.2543, -0.0045, 0.5063], ["H", "2i", 0.2898, 0.5762, 0.9561], ["H", "2i", 0.2667, 0.1251, 0.0645], ["H", "2i", 0.3173, 0.3801, 0.0638], ["H", "2i", 0.2869, 0.6169, 0.4352], ["H", "2i", 0.2945, 0.0435, 0.1876], ["H", "2i", 0.3331, 0.4518, 0.6344], ["H", "2i", 0.3986, 0.8033, 0.2841], ["H", "2i", 0.3939, 0.8245, 0.0481], ["H", "2i", 0.4355, 0.3061, 0.2777], ["O", "2i", 0.023, 0.5954, 0.7855], ["O", "2i", 0.3346, 0.3574, 0.3342], ["O", "2i", 0.3876, 0.7622, 0.8182]], "relaxed_in": "r²SCAN+rVV10", "starting_structure": "a measured one from the Crystallography Open Database"}, "values": {"mean_charges_e": {"C": 0.06, "H": 0.15, "O": -1.19}, "charges_of_unlike_sites_e": {"C1": 0.61, "C2": 0.04, "C3": -0.32, "C4": -0.06, "C5": 0.05, "C6": -0.32, "C7": 0.06, "C8": -0.07, "C9": -0.06, "C10": 0.05, "C11": 0.04, "C12": -0.33, "C13": 0.05, "C14": 0.62, "C15": 0.6, "H1": 0.0, "H2": 0.18, "H3": 0.65, "H4": 0.01, "H5": 0.0, "H6": 0.65, "H7": 0.01, "H8": 0.01, "H9": 0.17, "H10": 0.01, "H11": 0.0, "H12": 0.01, "H13": 0.02, "H14": 0.02, "H15": 0.02, "H16": 0.19, "H17": 0.01, "H18": 0.65}, "mean_basin_volumes_Å3": {"C": 11.1, "H": 5.8, "O": 15.3}}, "ground_state": {"method": "r²SCAN+rVV10", "program": "dft", "energy_above_hull_meV_per_atom": 311, "magnetic_order": "none"}, "notes_on_the_results": {"notes": ["The DFT code warned that the density is so flat near the carbons of a short C–C bond that a maximum could easily appear or vanish there, and that even a small error or strain could then change such an atom's charge by over 1 e.", "The basins leave out 3% of the cell, where the density is under 0.001 electrons per bohr³.", "The remaining notes are on the crystal's structure and ground state.", "Its volume ends 6% smaller than in the measured structure from which it began. The calculation leaves out thermal and zero-point expansion."]}, "run_times": {"this_property": ["r²SCAN+rVV10 all-electron LAPW single point with Bader charges (72 atoms, 72 k-points): 14 min on 16 vCPUs (Intel Xeon)."]}}